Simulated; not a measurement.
{"formula": "BaAg2MgV2O8", "space_group": "P-3", "property": "Seebeck coefficient against doping and temperature", "of": {"carriers": "electrons"}, "method": {"name": "Boltzmann equation at a constant relaxation time, on HSE06's bands with spin–orbit coupling, as our own script fitted them to its levels and r²SCAN's", "program": "The DFT code and BoltzTraP2 26.3.1"}, "notes": ["BoltzTraP2 interpolated the bands from 239 k-points that symmetry leaves distinct, and misses further points near the edges by about 1 meV.", "Each mass is that of one parabolic band with as many electrons and the same conductivity or Seebeck coefficient.", "The values without an axis are for grains of all orientations side by side.", "While one sign of carrier conducts, the coefficient depends on how the relaxation time changes with energy, and not on its length. The second set of values has scattering in proportion to the density of states, which in doped crystals missed measurements by more, nearly always falling short, and sometimes had the wrong sign.", "Doping only moves the Fermi level in the static crystal's bands, which is crude at 10²¹ per cm³. Phonon drag and polarons are left out, and whether the crystal can be so doped or so heated isn't calculated.", "The remaining notes are on the crystal's structure and ground state.", "r²SCAN puts Cu's and Ag's filled d levels too high, so such a compound's gap is typically 0.8 to 1.5 eV too narrow, and can close."], "caution": "Some of these results are doubtful; see the notes after them.", "values": {"net_doping_per_cm3": [1e+18, 1e+19, 1e+20, 1e+21], "seebeck_coefficient_microvolt_per_K": {"300 K": [-512, -318, -166, -109], "600 K": [-737, -539, -347, -184], "900 K": [-827, -629, -431, -243]}, "seebeck_coefficient_with_scattering_by_density_of_states_microvolt_per_K": {"300 K": [-454, -256, -69, 89], "600 K": [-622, -424, -227, -40], "900 K": [-713, -514, -316, -122]}, "seebeck_coefficient_by_axis_microvolt_per_K": {"a": {"300 K": [-506, -312, -166, -120], "600 K": [-742, -545, -353, -192], "900 K": [-834, -636, -439, -250]}, "c": {"300 K": [-522, -327, -166, -93], "600 K": [-729, -531, -338, -171], "900 K": [-815, -616, -419, -230]}}, "conductivity_over_relaxation_time_1e18_per_ohm_m_s": {"300 K": [0.028, 0.27, 2.0, 8.0], "600 K": [0.0062, 0.061, 0.58, 4.2], "900 K": [0.0029, 0.029, 0.29, 2.5]}, "conductivity_over_relaxation_time_by_axis_1e18_per_ohm_m_s": {"a": {"300 K": [0.025, 0.25, 1.8, 7.2], "600 K": [0.0056, 0.056, 0.53, 3.9], "900 K": [0.0027, 0.027, 0.27, 2.4]}, "c": {"300 K": [0.033, 0.32, 2.5, 9.7], "600 K": [0.0073, 0.072, 0.68, 4.8], "900 K": [0.0033, 0.033, 0.32, 2.8]}}, "fermi_level_above_the_conduction_band_bottom_eV": {"300 K": [-0.09, -0.03, 0.04, 0.12], "600 K": [-0.32, -0.2, -0.08, 0.05], "900 K": [-0.57, -0.4, -0.22, -0.03]}, "conductivity_mass_in_electron_masses": {"300 K": [1.0, 1.0, 1.4, 3.5], "600 K": [4.6, 4.6, 4.9, 6.7], "900 K": [9.7, 9.7, 9.8, 11]}, "seebeck_mass_in_electron_masses": {"300 K": [1.2, 1.2, 1.5, 4.0], "600 K": [3.3, 3.3, 3.4, 4.2], "900 K": [4.4, 4.4, 4.4, 4.6]}, "highest_power_factor_over_relaxation_time_1e10_W_per_m_K2_s": {"300 K": 9.5, "600 K": 14, "900 K": 15}, "doping_at_that_power_factor_per_cm3": {"300 K": 1e+21, "600 K": 1e+21, "900 K": 1e+21}, "seebeck_coefficient_at_that_power_factor_microvolt_per_K": {"300 K": -109, "600 K": -184, "900 K": -243}, "gap_of_these_bands_eV": 4.39}, "structure": {"cell": {"a": 5.509, "c": 7.215}, "sites": [["Ag", "2d", "1/3", "2/3", 0.3175], ["Ba", "1a", 0, 0, 0], ["Mg", "1b", 0, 0, 0.5], ["V", "2d", "1/3", "2/3", 0.7489], ["O", "2d", "1/3", "2/3", 0.9815], ["O", "6g", 0.0897, 0.3331, 0.6757]], "relaxed_in": "r²SCAN", "starting_structure": "a calculated one from the Materials Cloud three-dimensional crystals database, as copied in the data set Massive Atomic Diversity"}, "ground_state": {"method": "r²SCAN", "program": "dft", "energy_above_hull_meV_per_atom": 0, "magnetic_order": "none"}, "notes_on_the_results": {"notes": ["The bands are r²SCAN's, corrected by a fit to HSE06's own levels at 48 k-points. Near the edges the fit misses a point that is left out of it by about 9 meV, on average.", "The bands have a gap of 4.39 eV, against a gap of 3.22 eV in r²SCAN with spin–orbit coupling.", "Within 0.3 eV of their bottom, the conduction bands have minima at Γ (one valley), at L (3 valleys, 0.11 eV higher), at a point near k = (0.67, −0.33, 0.37) (2 valleys, 0.26 eV higher) and at Γ (one valley, 0.29 eV higher). Here k is in the reciprocal axes of the conventional cell. Valleys with a barrier of under 15 meV between them count as one.", "The highest power factor is sought among the dopings of 10¹⁷ to 10²¹ per cm³ that give the coefficient the carriers' own sign, and leave the Fermi level within 0.5 eV of the gap. At 300, 600 and 900 K it is still rising at one of those limits."], "on_the_method": {"known_error": "In our only tests with gaps over 1 eV in r²SCAN, on three oxides and TiCoSb, whose gaps reach 2.2 eV, it fell short of all 14 measured coefficients, typically by a third."}}, "run_times": {"this_property": ["r²SCAN+SOC single point with band energies, 7 runs (14 atoms, 4×4×4 k-mesh): from 8 s (bands at 8 k-points) to 40 s (bands at 96 k-points) on 16 vCPUs (AMD EPYC), summing to 2.4 min.", "Gaussian-process model of a hybrid's correction to the bands, 4 runs: 2 to 3 s each on 4 vCPUs (Intel Xeon), summing to 9 s.", "HSE06+SOC single point with band energies, 3 runs (14 atoms, 18 k-points, light settings): from 89 s (bands at 12 k-points) to 2.0 min (bands at 18 k-points) on 16 vCPUs (AMD EPYC), summing to 5.0 min.", "BoltzTraP2, band interpolation and Boltzmann transport (14 atoms, 15 bands, 239 irreducible k-points): 6 s on 4 vCPUs (Intel Xeon).", "BoltzTraP2, band interpolation and search for valleys (14 atoms, 15 bands, 239 irreducible k-points): 3 s on 4 vCPUs (Intel Xeon).", "Together these used 2.0 vCPU-hours."]}}